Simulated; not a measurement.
{"formula": "TcO2F", "space_group": "Imma", "property": "orbital make-up of the electronic states", "method": {"name": "r²SCAN, with Löwdin's projections of the states", "program": "our DFT code", "known_error": "In our tests on 61 crystals, our DFT code and VASP agreed within 0.05 eV on a centre and 1 point on a share nine times in ten, but another choice of orbitals often changes a share by 10 to 60% of itself, and typically moves a centre by 0.1 eV, or by 0.3 for an early metal's d and 0.7 for a metal's p."}, "notes": ["Our DFT code projects the states on free atoms' orbitals, made orthogonal by Löwdin's method, and our own script averages over energy, so counts and shares are approximate.", "A shell's centre is the mean energy of the middle 80% of its filled states, over all its element's atoms, and its marks are the means around their 10% and 90% points. Its count includes its share of the bonds, so a formally empty shell has one too.", "What a shell has below the lowest energy that is counted, as in the 2s bands of N, O and F, is left out, so its count can be short.", "Energies are from the Fermi level, and states are counted down to −12 eV. A shell may have gaps between its marks, so its centre is a mean and needn't be a level. Weight in a distant band can pull a mark far out, and the centre too.", "Densities of states are of both spins, and are converged to about 5%, except beside narrow peaks and in dips. Those at the Fermi level are averaged over about 0.1 eV, so beside a steep edge they take in its tail.", "The rest of the states lies in shells that aren't named, such as most elements' outer s, or in no orbital, as between the atoms. Most metals' empty p shells aren't projected on, so their neighbours' counts and shares take in part of that weight."], "structure": {"cell": {"a": 5.46, "b": 7.385, "c": 5.459}, "sites": [["Tc", "4e", 0, 0.25, 0.0317], ["O", "4a", 0, 0, 0], ["O", "4c", 0.25, 0.25, 0.25], ["F", "4d", 0.25, 0.25, 0.75]], "relaxed_in": "r²SCAN", "starting_structure": "a calculated one from the Alexandria database"}, "values": {"filled_shells": {"Tc 4d": {"electrons_per_atom": 4.6, "centre_eV": -4.99, "lower_mark_eV": -8.6, "upper_mark_eV": -0.5}, "O 2p": {"electrons_per_atom": 4.7, "centre_eV": -5.14, "lower_mark_eV": -8.0, "upper_mark_eV": -2.6}, "F 2p": {"electrons_per_atom": 5.6, "centre_eV": -5.61, "lower_mark_eV": -7.9, "upper_mark_eV": -3.8}}, "states_at_the_fermi_level_per_eV_per_atom": 0.44, "mean_states_per_eV_per_atom_in_ranges_from_the_fermi_level": {"−1.5 to 0 eV": 0.28, "−0.3 to 0 eV": 0.38, "0 to 0.3 eV": 0.44, "0 to 1.5 eV": 0.5}, "shares_at_the_fermi_level_percent": {"Tc 4d": 63, "O 2p": 31, "F 2p": 4, "the rest": 2}, "states_at_the_fermi_level_per_eV_per_atom_of_its_element": {"Tc 4d": 1.11, "O 2p": 0.27, "F 2p": 0.069}}, "ground_state": {"method": "r²SCAN", "program": "our DFT code", "energy_above_hull_meV_per_atom": 0, "magnetic_order": "none"}, "notes_on_the_results": {"notes": ["Within 1.5 eV of the Fermi level the density of states, per eV and atom and averaged over about 0.1 eV, is highest (0.74) at +1.15 eV. Within 1.5 eV of the Fermi level it is lowest (0.18) at the lower end of that range.", "The remaining notes are on the crystal's structure and ground state.", "The crystal's relaxation began in space group Ima2 with 8 atoms in the primitive cell, and ended within 0.03 Å of the higher symmetry of space group Imma."]}, "run_times": {"this_property": ["Our DFT code, r²SCAN single point with density of states (8 atoms, 9×9×9 k-mesh, 17×17×17 k-mesh for the density of states): 49 s on 16 vCPUs (Intel Xeon)."]}}